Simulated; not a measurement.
{"formula": "InCrO3", "space_group": "Pnma", "property": "effective masses", "method": {"name": "r²SCAN+U without spin–orbit coupling or phonons, as the bare bands' conductivity masses, averaged over each edge's carriers at 300 K", "program": "The DFT code and BoltzTraP2 26.3.1"}, "notes": ["A carrier's mass is the harmonic mean over directions.", "The distance to the next band is the least at one k-point, among the states within 0.1 eV of the edge.", "Spin–orbit coupling on its heavy atoms can change the masses markedly.", "The moments are held in their order, which a real crystal may have lost at 300 K. Another order, even of nearly the same energy, can halve or double a heavy mass.", "These masses can depend strongly on the U, and with the same U two codes differed by a quarter in one of our tests. Real carriers in such a crystal may hop as small polarons, which are left out.", "Coordinates of k are in the reciprocal axes of the conventional cell.", "The remaining notes are on the crystal's structure and ground state.", "In our tests on oxides, the gap in r²SCAN with a U missed measured ones by 0.5 eV on average, and was about as often too wide as too narrow.", "r²SCAN+U can choose the wrong magnetic order, or give one to a crystal that really has none."], "caution": "Some of these results are doubtful; see the notes after them.", "values": {"electron_mass_mₑ": 0.36, "electron_masses_by_direction_mₑ": {"along b": 0.32, "along c": 0.37, "along a": 0.41}, "electron_density_of_states_mass_mₑ": 0.35, "effective_density_of_conduction_states_at_300_K_per_cm3": 5.3e+18, "conduction_bottom_at": "Γ", "distance_to_the_next_conduction_band_of_its_spin_eV": 0.97, "hole_mass_mₑ": 3.5, "hole_masses_by_direction_mₑ": {"along c": 2.7, "along a": 3.4, "along b": 5.2}, "hole_density_of_states_mass_mₑ": 3.9, "effective_density_of_valence_states_at_300_K_per_cm3": 1.9e+20, "valence_top_at": "zone-boundary point k = (0.5, 0, 0.5)", "distance_to_the_next_valence_band_of_its_spin_eV": 0.04}, "structure": {"cell": {"a": 5.37, "b": 7.572, "c": 5.172}, "sites": [["In", "4c", 0.0612, 0.25, 0.4794], ["Cr", "4a", 0, 0, 0], ["O", "4c", 0.4415, 0.25, 0.6255], ["O", "8d", 0.1955, 0.5665, 0.6918]], "relaxed_in": "r²SCAN+U (U = 1 eV on Cr)", "starting_structure": "a calculated one from the Materials Project"}, "ground_state": {"method": "r²SCAN+U", "program": "dft", "energy_above_hull_meV_per_atom": 39, "magnetic_order": "antiferromagnetic"}, "notes_on_the_results": {"on_the_method": {"known_error": "We have no test on magnets or on bands as narrow as its holes', whose masses depend strongly on the functional and the U, and whose real carriers often hop as small polarons."}}, "run_times": {"this_property": ["r²SCAN+U single point with band energies, 6 runs (20 atoms, 200 k-points, spin-polarised): from 31 s (bands at 46 k-points) to 59 s (bands at 320 k-points) on 16 vCPUs (AMD EPYC), summing to 4.8 min.", "BoltzTraP2, band interpolation and Boltzmann transport (20 atoms, 14 bands, 631 irreducible k-points): 40 s on 4 vCPUs (AMD EPYC).", "Together these used 79 vCPU-minutes."]}}